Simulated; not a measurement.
{"formula": "Li2Al2Si3O10·2H2O", "space_group": "Fdd2", "property": "spin–orbit splittings at the band edges", "method": {"name": "r²SCAN with spin–orbit coupling", "program": "dft", "known_error": "In our tests on 11 semiconductors with no atom heavier than tellurium, r²SCAN's split-off energies were typically 5% under the measured ones (in Carrier and Wei, arXiv:cond-mat/0403409), while its gaps are usually too narrow, and its spin splittings have had only one test against measurement (Sakano et al., arXiv:1205.3005)."}, "notes": ["The bands, and so the gap, were made self-consistent with spin–orbit coupling, with no atom moved.", "The remaining notes are on the crystal's structure and ground state.", "The gap in r²SCAN is typically 20 to 30% too narrow, by our tests."], "values": {"r²SCAN_gap_without_the_coupling_eV": 5.55, "r²SCAN_gap_with_the_coupling_eV": 5.55, "valence_top_at": "Γ", "conduction_bottom_at": "Γ", "valence_spin_splitting_meV": 0, "valence_spin_splitting_coefficient_α_eV_Å": "under 0.05", "conduction_spin_splitting_meV": 0, "conduction_spin_splitting_coefficient_α_eV_Å": "under 0.05"}, "structure": {"cell": {"a": 17.453, "b": 18.71, "c": 6.459}, "sites": [["Li", "16b", 0.0294, 0.2051, 0], ["Al", "16b", 0.0362, 0.4074, 0.266], ["H", "16b", 0.0311, 0.3473, 0.8466], ["H", "16b", 0.0908, 0.3043, 0.7181], ["Si", "8a", 0, 0, 0.3795], ["Si", "16b", 0.1035, 0.0334, 0.0099], ["O", "16b", 0.0083, 0.428, 0.0146], ["O", "16b", 0.0387, 0.3028, 0.7694], ["O", "16b", 0.0428, 0.0929, 0.9316], ["O", "16b", 0.0628, 0.3182, 0.2852], ["O", "16b", 0.0771, 0.0054, 0.2387], ["O", "16b", 0.1082, 0.4663, 0.3507]], "relaxed_in": "r²SCAN", "starting_structure": "a calculated one from the Open Quantum Materials Database"}, "ground_state": {"method": "r²SCAN", "program": "dft", "energy_above_hull_meV_per_atom": 16, "magnetic_order": "none"}, "notes_on_the_results": {"notes": ["Without the coupling, neither edge is a threefold level that lies clear of the other bands, so no split-off energy is given.", "Spins at the valence edge: the band's two branches lie within 1 meV of each other. Near Γ they have no splitting that is linear in k, or one with a coefficient under 0.05 eV Å.", "Spins at the conduction edge: the band's two branches lie within 1 meV of each other. Near Γ they have no splitting that is linear in k, or one with a coefficient under 0.05 eV Å."]}, "run_times": {"this_property": ["r²SCAN+SOC single point with band energies (46 atoms, 24 k-points, with a search for the band edges over many further k-points): 2.1 min on 16 vCPUs (AMD EPYC)."]}}